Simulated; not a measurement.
{"formula": "La2Ni7", "space_group": "R-3m", "property": "Bader charges", "method": {"name": "r²SCAN, with Bader's analysis of the density", "program": "our DFT code", "known_error": "In our tests on over 100 crystals, our DFT code's and VASP's mean charges of an element differed by 0.01 e in the median, and by about 0.3 e at most, in perchlorates, where our DFT code's match a calculation with all the electrons."}, "notes": ["Sites are numbered by element in the order of the structure's list, and are given only where an element's atoms differ by 0.05 e or more.", "A Bader charge is not an oxidation state: in a salt it's usually smaller, and in an alloy it also counts how the atoms share the space.", "Our own script averages the atoms' charges, and gives any maximum of the density on a bond between two like atoms of a non-metal or metalloid to those atoms.", "Electrons between the atoms, as in an electride, count as an atom's unless the density has a maximum there.", "The remaining notes are on the crystal's structure and ground state.", "r²SCAN can give a metal moments that are too large, or that the real one lacks, and can choose the wrong order."], "structure": {"cell": {"a": 4.991, "c": 36.709}, "sites": [["La", "6c", 0, 0, 0.3539], ["La", "6c", 0, 0, 0.4494], ["Ni", "3a", 0, 0, 0], ["Ni", "6c", 0, 0, 0.1129], ["Ni", "6c", 0, 0, 0.2211], ["Ni", "9d", 0.5, 0, 0.5], ["Ni", "18h", 0.166, 0.834, 0.9413]], "relaxed_in": "r²SCAN", "starting_structure": "a calculated one from the Materials Project"}, "values": {"mean_charges_e": {"La": 1.29, "Ni": -0.37}, "charges_of_unlike_sites_e": {"La1": 1.16, "La2": 1.41, "Ni1": -0.53, "Ni2": -0.27, "Ni3": -0.28, "Ni4": -0.31, "Ni5": -0.43}, "mean_basin_volumes_Å3": {"La": 19.3, "Ni": 13.3}}, "ground_state": {"method": "r²SCAN", "program": "our DFT code", "energy_above_hull_meV_per_atom": 0, "magnetic_order": "ferromagnetic"}, "run_times": {"this_property": ["Our DFT code, r²SCAN single point with Bader charges (18 atoms, 432 k-points, spin-polarised): 65 s on 16 vCPUs (AMD EPYC)."]}}